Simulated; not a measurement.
{"formula": "Mg2CuAuSb2", "space_group": "Pm", "property": "plasma frequency and Fermi velocity", "method": {"name": "r²SCAN", "program": "The DFT code and BoltzTraP2 26.3.1", "known_error": "In our tests on 28 metals, its plasma frequencies missed the measured ones by 13% in the median and were mostly too high, most of all in the magnets Fe and FeSn, at 1.7 and 2.6 times the measured."}, "notes": ["BoltzTraP2 interpolated the bands from 874 irreducible k-points. The sums over the Fermi surface are at 300 K, without spin–orbit coupling. The plasma frequency is Drude's, unscreened. All electrons are taken to have one mean free path λ, which isn't calculated. Correlations that make electrons heavier are left out."], "values": {"plasma_frequency_eV": 1.56, "rms_fermi_velocity_1e5_m_per_s": 4.82, "resistivity_times_mean_free_path_1e-16_ohm_m2": 104, "lowest_plasma_frequency_eV": 1.49, "highest_plasma_frequency_eV": 1.67, "resistivity_times_mean_free_path_along_best_axis_1e-16_ohm_m2": 91.2, "resistivity_times_mean_free_path_along_worst_axis_1e-16_ohm_m2": 112}, "structure": {"cell": {"a": 7.764, "b": 4.484, "c": 14.864, "beta": 100.05}, "sites": [["Mg", "1a", 0, 0, 0], ["Mg", "1a", 0.2475, 0, 0.7532], ["Mg", "1a", 0.4956, 0, 0.5017], ["Mg", "1a", 0.7477, 0, 0.2458], ["Mg", "1b", 0.2439, 0.5, 0.2452], ["Mg", "1b", 0.4964, 0.5, 0], ["Mg", "1b", 0.7484, 0.5, 0.7521], ["Mg", "1b", 0.9958, 0.5, 0.5009], ["Cu", "1a", 0.1828, 0, 0.5644], ["Cu", "1a", 0.6859, 0, 0.0601], ["Cu", "1a", 0.9359, 0, 0.8146], ["Cu", "1b", 0.1826, 0.5, 0.059], ["Au", "1a", 0.4319, 0, 0.3091], ["Au", "1b", 0.4333, 0.5, 0.8136], ["Au", "1b", 0.6847, 0.5, 0.5649], ["Au", "1b", 0.9357, 0.5, 0.3105], ["Sb", "1a", 0.1246, 0, 0.3831], ["Sb", "1a", 0.3698, 0, 0.1155], ["Sb", "1a", 0.6369, 0, 0.879], ["Sb", "1a", 0.8873, 0, 0.6328], ["Sb", "1b", 0.1091, 0.5, 0.877], ["Sb", "1b", 0.3565, 0.5, 0.6215], ["Sb", "1b", 0.6217, 0.5, 0.3743], ["Sb", "1b", 0.8698, 0.5, 0.117]], "relaxed_in": "r²SCAN", "starting_structure": "a calculated one from the Open Quantum Materials Database"}, "ground_state": {"method": "r²SCAN", "program": "dft", "energy_above_hull_meV_per_atom": 4, "magnetic_order": "none"}, "notes_on_the_results": {"notes": ["The plasma frequency is 1.67 eV at 3° from a, 1.52 along b and 1.49 at 3° from the normal to the ab plane, with a root mean square of 1.56. On their own k-mesh, these sums have 0.085 states per eV and atom at the Fermi level.", "The resistivity times λ is 91.2 × 10⁻¹⁶ Ω m² normal to the bc plane, 110 along b and 112 along c, with a harmonic mean of 104."]}, "run_times": {"this_property": ["r²SCAN single point with band energies, 8 runs (24 atoms, 100 k-points): from 84 s (bands at 50 k-points) to 5.6 min (bands at 437 k-points) on 16 vCPUs, summing to 26 min.", "BoltzTraP2, band interpolation and Boltzmann transport, 4 runs (24 atoms, 8 bands): from 4 s (50 irreducible k-points) to 6 s (874 irreducible k-points) on 4 vCPUs (AMD EPYC), summing to 18 s.", "Together these used 6.9 vCPU-hours."]}}